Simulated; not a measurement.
{"material": "amorphous SiO₂/largely crystalline HfO₂ with an oxide layer of 75% Mo and 25% Sc", "family": "dipole layers between amorphous silica and largely crystalline hafnia", "design": {"dopant": "Sc", "codopant": "Mo", "share": 75}, "added_cations_1e14_per_cm2": {"Mo": 5.44, "Sc": 1.81}, "method": "Learned potentials made this structure. NEP89 quenched the two films, and PET-MAD relaxed them, and then, with every mass set to 25 u, melted the middle of the stack at 5000 K, held it at 3200 K for 4.5 ps, cooled it to 1400 K in 9 ps and then to 100 K, and relaxed it. r²SCAN at 500 eV (PAW, Γ point, dipole correction) then relaxed it for up to 12 steps, towards 0.12 eV/Å. Atoms tagged 0 stayed where the potentials put them, and those tagged 2 moved as one body. The undoped stacks' and crystalline oxides' values were calculated beforehand in the DFT code, with the same PAW files. A threshold shift is the vacuum step of a blank, which is the same stack with a layer of HfO₂, less this stack's.", "check_against_measurements": "This method missed its check: for six elements, differences between mean shifts were 0.32 V off, where 0.25 was allowed and predicting no change gives 0.44. That supports a large change's direction, and not its size. The other quantities are unchecked. No measured shift was compared for Mo. Measured with Sc alone, in other stacks: −0.05 V for a whole film of its oxide, with fixed charge taken out (Adachi et al., ECS Transactions 11(4), 157, 2007).", "limits": "There is no silicon channel, gate metal or fixed charge, and the layer was put at the interface by hand. The potentials have no explicit long-range electrostatics. PET-MAD's energies favour large dipoles more than r²SCAN's do, so it probably exaggerates differences between layers. The slab's free faces can set its gap. The melt's height is fixed by an assumed volume for each oxide, which the added thickness mostly repeats.", "note": "This is one small glass. Its step scatters from glass to glass by 0.6 to 1.2 V, depending on the layer, so only the mean of many is a prediction. A state's shares are as the DFT code divides it among the atoms, and another division would give other shares.", "zero_of_the_shifts": "The blank only adds HfO₂ to HfO₂, which should shift nothing, yet its vacuum step lies 0.26 ± 0.05 V from that of the stack with no layer, for an unknown cause. So the zero of these shifts is unsure by about that much, and those from the blank were mostly more negative than the measured ones. This layer's mean shift is negative from the blank and positive from the stack with no layer, so the calculation doesn't show which way it moves a threshold.", "threshold_shift_of_all_cells_V": {"mean": -0.142, "standard_error": 0.07, "cells": 127, "mean_from_the_stack_with_no_layer": 0.121}, "r2SCAN": {"vacuum_step_hafnia_less_silica_eV": -1.123, "slab_gap_eV": 2.346, "highest_filled_state_shares": {"O": 0.95, "Si": 0.0, "Hf": 0.04, "Mo": 0.0, "Sc": 0.0}, "lowest_empty_state_shares": {"O": 0.38, "Si": 0.01, "Hf": 0.01, "Mo": 0.58, "Sc": 0.01}, "threshold_shift_V": 0.207, "largest_force_left_eV_per_angstrom": 0.099, "dopants": {"Mo": {"effective_coordination_number": 3.92, "oxygen_bond_angstrom": 1.789, "share_of_its_oxygens_on_Si": 0.12, "share_of_its_oxygens_on_Hf": 0.64}, "Sc": {"effective_coordination_number": 5.24, "oxygen_bond_angstrom": 2.119, "share_of_its_oxygens_on_Si": 0.0, "share_of_its_oxygens_on_Hf": 0.83}}, "Si_O_Si_bridges": 45, "oxygens_on_one_Si": 6, "O_O_bonds": 0}, "structure_from_the_learned_potentials": {"cell_angstrom": [10.5, 10.5, 31.0], "elements": "O O O O O O O O O O Si O O Si O Si O Si Si Si O O Si O Si Si O O O O O O O O O Si Si Si Si O O O O Si Si Si Si O O O O O O Si O Si Si Si O Si Si O O O Si O O O O O O O O O Hf O O Hf O O O O Hf Hf O Hf Hf O O O O O O O Hf Hf Hf O O O Hf O O O O Hf O O O O O Hf Hf O O O O Hf O O O Hf Hf O O Hf Hf O O O Hf O Hf O O Hf Hf O Hf O Hf O O O Mo O O O O Mo Mo O O O O O O O O O Mo O O O Sc Mo O O O Mo O O Sc", "tags": "11111101011001100110110011000111111010000000110010101101010001010100000021221212222211112112111112211221111222121222221121212211222221111121221111111111111111111111111111111", "positions_angstrom": [[1.624, 4.78, 11.409], [2.642, 6.515, 12.936], [9.236, 9.828, 11.024], [1.071, 0.507, 10.469], [9.594, 5.31, 11.476], [1.434, 7.982, 14.773], [4.453, 9.65, 7.092], [5.61, 1.161, 16.854], [8.537, 1.467, 6.643], [8.37, 7.349, 10.699], [3.054, 5.31, 11.932], [7.376, 3.233, 5.33], [0.946, 4.693, 7.332], [3.091, 2.671, 13.134], [5.781, 0.004, 10.843], [6.876, 3.673, 9.254], [5.668, 2.308, 6.855], [5.748, 9.2, 11.791], [1.292, 2.112, 10.651], [7.638, 4.477, 6.371], [7.43, 4.814, 10.244], [6.96, 2.128, 9.775], [7.037, 1.801, 6.115], [3.736, 7.984, 9.151], [0.934, 3.986, 14.923], [10.275, 10.245, 9.871], [4.227, 7.091, 6.744], [0.634, 2.072, 6.923], [2.06, 8.692, 7.225], [4.985, 8.924, 16.992], [3.773, 4.126, 12.796], [3.954, 5.797, 10.685], [5.98, 8.724, 19.556], [0.007, 2.798, 11.402], [0.06, 4.38, 13.61], [10.15, 5.696, 7.356], [8.621, 8.532, 11.787], [1.544, 3.213, 7.661], [5.978, 0.838, 9.502], [6.539, 0.26, 5.738], [0.088, 8.867, 9.058], [5.784, 6.479, 8.72], [7.687, 3.846, 7.869], [4.573, 2.698, 7.981], [2.397, 6.688, 14.515], [4.749, 6.966, 9.895], [0.469, 8.68, 7.476], [9.09, 5.178, 6.23], [5.502, 7.822, 11.012], [5.279, 3.87, 8.896], [4.535, 9.464, 12.831], [10.352, 9.984, 6.7], [2.52, 2.163, 11.703], [4.424, 0.037, 14.047], [9.738, 0.863, 8.83], [0.188, 4.298, 12.005], [5.798, 6.813, 7.113], [8.714, 5.826, 10.256], [4.536, 1.378, 8.937], [9.944, 0.983, 7.23], [3.575, 8.362, 7.562], [7.216, 8.992, 12.445], [6.461, 5.6, 6.284], [0.626, 5.921, 19.128], [6.073, 9.755, 6.955], [2.002, 2.879, 14.338], [9.519, 5.755, 8.849], [6.605, 8.215, 6.803], [3.15, 3.108, 7.32], [6.627, 10.364, 8.37], [1.504, 2.949, 9.249], [10.481, 7.232, 6.958], [4.699, 1.39, 23.852], [7.462, 2.621, 21.272], [1.197, 8.111, 25.242], [1.194, 9.365, 23.659], [6.151, 1.322, 19.28], [6.445, 5.526, 24.142], [4.802, 6.113, 17.806], [1.199, 6.639, 23.854], [6.445, 4.151, 25.612], [8.193, 9.367, 23.659], [9.946, 5.528, 24.142], [4.698, 2.859, 25.244], [3.959, 6.941, 15.022], [8.95, 1.548, 20.562], [5.268, 3.049, 18.093], [8.506, 10.056, 19.947], [8.196, 6.642, 23.852], [3.348, 10.075, 15.135], [4.516, 7.207, 21.255], [1.2, 4.113, 23.662], [1.588, 2.632, 19.814], [4.369, 10.259, 20.657], [1.272, 6.352, 21.102], [1.144, 9.605, 21.426], [8.871, 3.384, 17.473], [2.948, 1.712, 25.67], [2.946, 4.152, 25.62], [8.174, 6.43, 20.149], [8.262, 4.547, 21.372], [9.942, 1.713, 25.669], [2.948, 6.963, 25.67], [6.807, 7.963, 22.004], [2.213, 8.059, 21.046], [1.736, 2.678, 21.922], [6.681, 6.983, 15.932], [6.446, 9.403, 25.617], [8.197, 1.394, 23.844], [4.696, 6.641, 23.85], [2.291, 0.711, 21.907], [9.944, 0.277, 24.143], [4.503, 4.86, 21.294], [6.445, 6.96, 25.669], [9.946, 6.962, 25.668], [4.702, 9.366, 23.657], [4.694, 4.114, 23.661], [2.946, 0.277, 24.142], [10.039, 5.425, 21.982], [10.247, 2.666, 21.548], [1.195, 1.389, 23.859], [2.248, 9.149, 16.5], [4.698, 8.111, 25.242], [9.805, 0.088, 22.028], [2.947, 9.404, 25.611], [8.196, 2.861, 25.238], [4.966, 10.31, 18.632], [6.44, 5.226, 22.0], [8.196, 4.119, 23.656], [6.451, 1.71, 25.667], [8.196, 8.111, 25.243], [9.945, 4.154, 25.613], [6.449, 0.274, 24.141], [2.622, 5.268, 22.145], [3.756, 2.937, 21.548], [2.697, 5.507, 17.971], [8.496, 8.959, 21.599], [6.501, 0.053, 21.998], [1.196, 2.862, 25.246], [5.422, 3.926, 19.825], [2.947, 5.524, 24.147], [9.941, 9.404, 25.614], [10.218, 8.017, 21.359], [8.962, 4.124, 19.422], [1.983, 1.238, 18.748], [2.902, 9.976, 18.23], [8.883, 5.561, 17.266], [2.53, 7.347, 17.203], [7.62, 9.895, 17.249], [9.324, 6.312, 18.779], [7.049, 0.486, 15.983], [9.49, 7.994, 18.326], [0.257, 9.555, 16.412], [3.005, 5.522, 19.855], [9.248, 1.631, 18.512], [1.82, 5.362, 15.311], [9.64, 8.161, 13.032], [6.008, 10.491, 14.545], [4.172, 1.57, 13.6], [8.137, 1.826, 15.87], [5.353, 8.715, 21.248], [8.64, 9.886, 14.863], [0.481, 0.042, 13.719], [1.401, 1.504, 17.193], [9.489, 10.078, 18.175], [10.22, 9.266, 14.475], [0.002, 3.625, 16.176], [6.949, 3.615, 17.275], [3.591, 3.887, 17.352], [5.104, 7.216, 16.464], [0.729, 10.482, 19.553], [3.787, 1.623, 18.815], [5.496, 1.684, 21.115]]}, "structure_after_r2SCAN": {"cell_angstrom": [10.5, 10.5, 31.0], "elements": "O O O O O O O O O O Si O O Si O Si O Si Si Si O O Si O Si Si O O O O O O O O O Si Si Si Si O O O O Si Si Si Si O O O O O O Si O Si Si Si O Si Si O O O Si O O O O O O O O O Hf O O Hf O O O O Hf Hf O Hf Hf O O O O O O O Hf Hf Hf O O O Hf O O O O Hf O O O O O Hf Hf O O O O Hf O O O Hf Hf O O Hf Hf O O O Hf O Hf O O Hf Hf O Hf O Hf O O O Mo O O O O Mo Mo O O O O O O O O O Mo O O O Sc Mo O O O Mo O O Sc", "tags": "11111101011001100110110011000111111010000000110010101101010001010100000021221212222211112112111112211221111222121222221121212211222221111121221111111111111111111111111111111", "positions_angstrom": [[1.734, 4.81, 11.384], [2.857, 6.584, 12.835], [9.324, 9.844, 11.045], [1.149, 0.508, 10.42], [9.658, 5.182, 11.466], [1.807, 8.097, 14.717], [4.453, 9.65, 7.092], [6.087, 1.307, 16.762], [8.537, 1.467, 6.643], [8.523, 7.308, 10.767], [3.179, 5.338, 11.861], [7.376, 3.233, 5.33], [0.946, 4.693, 7.332], [3.336, 2.699, 13.008], [5.886, -0.011, 10.846], [6.876, 3.673, 9.254], [5.668, 2.308, 6.855], [5.908, 9.184, 11.794], [1.41, 2.097, 10.653], [7.638, 4.477, 6.371], [7.457, 4.807, 10.248], [6.958, 2.13, 9.769], [7.037, 1.801, 6.115], [3.736, 7.984, 9.151], [1.315, 4.096, 14.864], [10.325, 10.26, 9.862], [4.227, 7.091, 6.744], [0.634, 2.072, 6.923], [2.06, 8.692, 7.225], [5.564, 9.03, 16.884], [3.969, 4.165, 12.663], [4.023, 5.788, 10.584], [6.598, 8.856, 19.443], [0.195, 2.759, 11.524], [0.324, 4.491, 13.634], [10.15, 5.696, 7.356], [8.794, 8.517, 11.819], [1.544, 3.213, 7.661], [5.978, 0.838, 9.502], [6.539, 0.26, 5.738], [0.088, 8.867, 9.058], [5.784, 6.479, 8.72], [7.687, 3.846, 7.869], [4.573, 2.698, 7.981], [2.761, 6.805, 14.422], [4.788, 7.006, 9.884], [0.469, 8.68, 7.476], [9.09, 5.178, 6.23], [5.562, 7.834, 11.008], [5.279, 3.87, 8.896], [4.783, 9.491, 12.91], [10.352, 9.984, 6.7], [2.718, 2.155, 11.608], [4.804, 0.175, 14.016], [9.738, 0.863, 8.83], [0.336, 4.296, 12.033], [5.798, 6.813, 7.113], [8.772, 5.78, 10.286], [4.536, 1.378, 8.937], [9.944, 0.983, 7.23], [3.575, 8.362, 7.562], [7.367, 8.933, 12.452], [6.461, 5.6, 6.284], [1.264, 6.044, 19.047], [6.073, 9.755, 6.955], [2.284, 2.934, 14.235], [9.519, 5.755, 8.849], [6.605, 8.215, 6.803], [3.15, 3.108, 7.32], [6.627, 10.364, 8.37], [1.504, 2.949, 9.249], [10.481, 7.232, 6.958], [5.395, 1.545, 23.756], [8.111, 2.763, 21.165], [1.893, 8.266, 25.146], [1.89, 9.52, 23.563], [6.74, 1.433, 19.165], [7.142, 5.682, 24.045], [5.353, 6.193, 17.524], [1.895, 6.794, 23.758], [7.141, 4.307, 25.516], [8.889, 9.522, 23.563], [10.642, 5.683, 24.046], [5.395, 3.014, 25.147], [4.334, 7.095, 14.841], [9.593, 1.666, 20.492], [5.801, 3.166, 18.004], [9.123, 10.183, 19.868], [8.892, 6.797, 23.756], [3.778, 10.267, 15.172], [5.199, 7.329, 21.166], [1.896, 4.269, 23.566], [2.205, 2.814, 19.71], [5.013, 10.383, 20.59], [1.951, 6.517, 21.012], [1.801, 9.76, 21.314], [9.389, 3.543, 17.446], [3.644, 1.867, 25.573], [3.642, 4.308, 25.524], [8.825, 6.575, 20.085], [8.947, 4.679, 21.296], [10.638, 1.868, 25.573], [3.644, 7.118, 25.574], [7.471, 8.118, 21.92], [2.892, 8.227, 20.958], [2.393, 2.827, 21.811], [7.101, 7.132, 15.575], [7.142, 9.558, 25.521], [8.893, 1.55, 23.747], [5.393, 6.797, 23.754], [2.938, 0.866, 21.78], [10.64, 0.432, 24.046], [5.181, 5.022, 21.19], [7.141, 7.116, 25.573], [10.642, 7.118, 25.572], [5.399, 9.521, 23.561], [5.39, 4.27, 23.565], [3.642, 0.432, 24.046], [10.734, 5.57, 21.891], [10.879, 2.814, 21.464], [1.892, 1.545, 23.763], [2.664, 9.299, 16.463], [5.394, 8.266, 25.145], [10.467, 0.23, 21.932], [3.643, 9.559, 25.515], [8.893, 3.016, 25.142], [5.538, 10.423, 18.533], [7.121, 5.359, 21.903], [8.893, 4.274, 23.56], [7.147, 1.865, 25.57], [8.892, 8.267, 25.147], [10.641, 4.31, 25.517], [7.145, 0.43, 24.045], [3.308, 5.45, 22.044], [4.403, 3.093, 21.482], [3.277, 5.646, 17.888], [9.161, 9.093, 21.522], [7.189, 0.209, 21.891], [1.893, 3.018, 25.15], [6.044, 4.034, 19.732], [3.644, 5.68, 24.05], [10.638, 9.559, 25.518], [10.896, 8.161, 21.278], [9.594, 4.284, 19.348], [2.563, 1.393, 18.659], [3.455, 10.096, 18.146], [9.424, 5.736, 17.214], [3.056, 7.493, 17.098], [8.129, 10.088, 17.145], [9.96, 6.462, 18.709], [7.514, 0.644, 15.853], [10.164, 8.146, 18.277], [0.671, 9.728, 16.28], [3.684, 5.712, 19.746], [9.805, 1.773, 18.43], [2.24, 5.454, 15.212], [9.891, 8.196, 13.012], [6.404, 10.719, 14.419], [4.468, 1.653, 13.459], [8.574, 1.988, 15.732], [6.015, 8.853, 21.144], [9.042, 10.042, 14.729], [0.881, 0.054, 13.521], [2.007, 1.634, 17.087], [9.979, 10.234, 18.058], [10.603, 9.35, 14.37], [0.488, 3.73, 16.178], [7.482, 3.751, 17.206], [4.091, 3.975, 17.319], [5.569, 7.366, 16.222], [1.314, 10.658, 19.462], [4.379, 1.721, 18.788], [6.147, 1.823, 21.011]]}, "run_times": ["melt and quench of 2 cells with the learned potential PET-MAD, 64 runs (173 atoms): 3,276 to 6,754 s each on 4 vCPUs (AMD EPYC).", "r²SCAN relaxation, 128 runs (173 atoms): 110 to 1,056 s each on 16 vCPUs (AMD EPYC, Intel Xeon).", "HSE06 single point, 4 runs (173 atoms): 512 to 878 s each on 16 vCPUs (AMD EPYC, Intel Xeon)."]}